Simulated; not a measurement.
{"formula": "BaMg2Zn9", "space_group": "R-3m", "property": "orbital make-up of the electronic states", "method": {"name": "r²SCAN, with Löwdin's projections of the states", "program": "our DFT code", "known_error": "In our tests on 61 crystals, our DFT code and VASP agreed within 0.05 eV on a centre and 1 point on a share nine times in ten, but another choice of orbitals often changes a share by 10 to 60% of itself, and typically moves a centre by 0.1 eV, or by 0.3 for an early metal's d and 0.7 for a metal's p."}, "notes": ["Our DFT code projects the states on free atoms' orbitals, made orthogonal by Löwdin's method, and our own script averages over energy, so counts and shares are approximate.", "A shell's centre is the mean energy of the middle 80% of its filled states, over all its element's atoms, and its marks are the means around their 10% and 90% points. Its count includes its share of the bonds, so a formally empty shell has one too.", "In our tests against measurement (in arXiv:1505.05245 and arXiv:2007.11150), r²SCAN put the d states of Zn and Cd 1.6 to 3.2 eV too high.", "Energies are from the Fermi level, and states are counted down to −17 eV. A shell may have gaps between its marks, so its centre is a mean and needn't be a level. Weight in a distant band can pull a mark far out, and the centre too.", "Densities of states are of both spins, and are converged to about 5%, except beside narrow peaks and in dips. Those at the Fermi level are averaged over about 0.1 eV, so beside a steep edge they take in its tail.", "The empty d shell of Ba is projected on for the shares, and not for the counts.", "The d shell of Ba is wide enough to take in part of the neighbours' states, so its weight at the Fermi level can be too high.", "These states are calculated without spin–orbit coupling, which would split Ba 5p."], "caution": "Some of these results are doubtful; see the notes after them.", "structure": {"cell": {"a": 5.409, "c": 25.207}, "sites": [["Ba", "3a", 0, 0, 0], ["Mg", "6c", 0, 0, 0.1442], ["Zn", "3b", 0, 0, 0.5], ["Zn", "6c", 0, 0, 0.3343], ["Zn", "18h", 0.1628, 0.8372, 0.2462]], "relaxed_in": "r²SCAN", "starting_structure": "a calculated one from the Alexandria database"}, "values": {"filled_shells": {"Ba 5p": {"electrons_per_atom": 6.0, "centre_eV": -13.55, "lower_mark_eV": -13.7, "upper_mark_eV": -12.3}, "Zn 3d": {"electrons_per_atom": 10.0, "centre_eV": -7.76, "lower_mark_eV": -8.3, "upper_mark_eV": -7.3}}, "states_at_the_fermi_level_per_eV_per_atom": 0.26, "mean_states_per_eV_per_atom_in_ranges_from_the_fermi_level": {"−1.5 to 0 eV": 0.31, "−0.3 to 0 eV": 0.27, "0 to 0.3 eV": 0.31, "0 to 1.5 eV": 0.3}, "shares_at_the_fermi_level_percent": {"Ba 5d": 18, "Zn 3d": 2, "the rest": 80}, "states_at_the_fermi_level_per_eV_per_atom_of_its_element": {"Ba 5d": 0.56, "Zn 3d": 0.006}}, "ground_state": {"method": "r²SCAN", "program": "our DFT code", "energy_above_hull_meV_per_atom": 57, "magnetic_order": "none"}, "notes_on_the_results": {"notes": ["Within 1.5 eV of the Fermi level the density of states, per eV and atom and averaged over about 0.1 eV, is highest (0.47) at −1.00 eV. It stays above half of that from −2.23 to −0.58 eV, which reaches beyond those 1.5 eV. Within 1.5 eV of the Fermi level it is lowest (0.21) at +0.80 eV.", "The rest of the states lies in shells that aren't named, such as most elements' outer s, or in no orbital, as between the atoms. At the Fermi level it is so large that the named shells are a poor description. Most metals' empty p shells aren't projected on, so their neighbours' counts and shares take in part of that weight."]}, "run_times": {"this_property": ["Our DFT code, r²SCAN single point with density of states, 2 runs (12 atoms, 8×8×8 k-mesh, 14×14×14 k-mesh for the density of states): 31 to 33 s each on 16 vCPUs (AMD EPYC).", "Of these, the runs added for the analysis of the shells (methods run: r²SCAN) used 8.3 vCPU-minutes.", "Of these, the runs added for the analysis of the Fermi level (methods run: r²SCAN) used 8.8 vCPU-minutes.", "A calculation may also rest on runs that weren't added for it."]}}